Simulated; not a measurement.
{"formula": "Ni7P3", "space_group": "R-3", "property": "electric field gradients and quadrupole couplings", "method": {"name": "r²SCAN", "program": "our DFT code", "known_error": "In our tests on 74 crystals, 83 quadrupole couplings of various elements lay typically 10% from the measured ones, and within 25% four times in five, though small ones can be far off."}, "notes": ["The gradients are for atoms at rest. Vzz is the tensor's principal value of largest size. A coupling is the size of eQVzz/h, for the isotope's tabulated quadrupole moment Q (Stone, IAEA, INDC(NDS)-0833, 2021). A site's number counts its element's sites in the structure's order."], "caution": "Some of these results are doubtful; see the notes after them.", "structure": {"cell": {"a": 10.907, "c": 6.505}, "sites": [["Ni", "6c", 0, 0, 0.1839], ["Ni", "18f", 0.03, 0.2392, 0.3724], ["Ni", "18f", 0.0752, 0.5681, 0.6565], ["P", "18f", 0.0131, 0.1936, 0.7112]], "relaxed_in": "r²SCAN", "starting_structure": "a guess, made by putting other elements into another crystal's structure, and relaxing or resizing it with learned potentials"}, "values": {"sites": {"Ni1": {"Vzz_1e21_V_per_m2": -6.43, "asymmetry": 0.0, "Vzz_axis": "along c (towards a neighbouring Ni)", "isotope": "61Ni", "quadrupole_coupling_size_MHz": 25.2, "highest_NQR_line_MHz": 12.6}, "Ni2": {"Vzz_1e21_V_per_m2": 1.52, "asymmetry": 0.27, "Vzz_axis": "at 64° to its shortest bond (to P)", "isotope": "61Ni", "quadrupole_coupling_size_MHz": 5.97, "highest_NQR_line_MHz": 3.02}, "Ni3": {"Vzz_1e21_V_per_m2": -6.1, "asymmetry": 0.2, "Vzz_axis": "at 90° to its shortest bond (to P)", "isotope": "61Ni", "quadrupole_coupling_size_MHz": 23.9, "highest_NQR_line_MHz": 12.0}, "P": {"Vzz_1e21_V_per_m2": -2.49, "asymmetry": 0.67}}}, "ground_state": {"method": "r²SCAN", "program": "our DFT code", "energy_above_hull_meV_per_atom": 31, "magnetic_order": "none"}, "notes_on_the_results": {"notes": ["By Löwdin's projections, Ni1's d orbitals hold 8.90 electrons, and dxy + dx²−y² − (dxz + dyz)/2 − dz² is −0.20, with z along the axis of Vzz; Ni2's d orbitals hold 8.91 electrons, and dxy + dx²−y² − (dxz + dyz)/2 − dz² is +0.01, with z along the axis of Vzz; Ni3's d orbitals hold 8.93 electrons, and dxy + dx²−y² − (dxz + dyz)/2 − dz² is −0.25, with z along the axis of Vzz. These counts move charge from anions to cations, so they compare only between sites with like neighbours, and to about 0.03 electron. A positive imbalance makes Vzz more positive, but uneven p orbitals, which aren't counted, often outweigh it.", "The gradient at Ni1, Ni2 and Ni3 is less sure than the known error says. In our repeats of gradients over 0.3 × 10²¹ V/m² that passed our other checks, our DFT code's and VASP's sizes differed by over a quarter at 17 of 48 sites of Ni and 12 of 44 of Ir, against 4% of all others.", "At P, a coarser mesh of k-points may change the gradient by up to a quarter, or by 0.04 × 10²¹ V/m² where it is small."]}, "run_times": {"this_property": ["Our DFT code, r²SCAN single point with electric field gradients, 2 runs (20 atoms): 31 s (8×8×8 k-mesh) and 77 s (864 k-points) on 16 vCPUs (Intel Xeon).", "Our DFT code, r²SCAN single point (20 atoms, 8×8×8 k-mesh): 61 s on 16 vCPUs (Intel Xeon).", "Together these used 45 vCPU-minutes."]}}